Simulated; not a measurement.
{"formula": "K2CdPb", "space_group": "Cmcm", "property": "Bader charges", "method": {"name": "r²SCAN, with Bader's analysis of the density", "program": "our DFT code", "known_error": "In our tests on over 100 crystals, our DFT code's and VASP's mean charges of an element differed by 0.01 e in the median, and by about 0.3 e at most, in perchlorates, where our DFT code's match a calculation with all the electrons."}, "notes": ["A Bader charge is not an oxidation state: in a salt it's usually smaller, and in an alloy it also counts how the atoms share the space.", "Our own script averages the atoms' charges, and gives any maximum of the density on a bond between two like atoms of a non-metal or metalloid to those atoms.", "The values leave out spin–orbit coupling.", "The remaining notes are on the crystal's structure and ground state.", "A measured crystal that otherwise matches it is reported with a distortion to a lower symmetry, which the calculated one lacks.", "The crystal's relaxation began in space group Ama2 with 8 atoms in the primitive cell, and ended within 0.03 Å of the higher symmetry of space group Cmcm.", "The ground state's two gaps alone don't show whether spin–orbit coupling has inverted the bands.", "Without spin–orbit coupling, the gap in r²SCAN of a compound of Pb, Bi or Po can be far wider than the real one, as it is in PbTe and Bi₂Te₃."], "structure": {"cell": {"a": 11.027, "b": 8.646, "c": 6.504}, "sites": [["K", "8g", 0.1736, 0.354, 0.25], ["Cd", "4a", 0, 0, 0], ["Pb", "4c", 0, 0.7285, 0.25]], "relaxed_in": "r²SCAN", "starting_structure": "a measured one from the Crystallography Open Database"}, "values": {"mean_charges_e": {"K": 0.72, "Cd": -0.29, "Pb": -1.16}, "mean_basin_volumes_Å3": {"K": 26.8, "Cd": 41.5, "Pb": 60.0}}, "ground_state": {"method": "r²SCAN", "program": "our DFT code", "energy_above_hull_meV_per_atom": 0, "magnetic_order": "none"}, "run_times": {"this_property": ["Our DFT code, r²SCAN single point with Bader charges (8 atoms, 144 k-points): 18 s on 4 vCPUs (AMD EPYC)."]}}